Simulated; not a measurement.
{"formula": "Ba5(BO3)3F", "space_group": "Pnma", "property": "relaxed structure and ground state", "method": {"name": "SCAN", "program": "VASP 6.6.1", "in_general": "The crystal is relaxed with density functional theory in VASP, a plane-wave PAW code, using SCAN, a meta-GGA functional, with spin. DFT starts from a learned potential's guess (PET-MAD or PET-OMat) where that lies near the starting structure, and from the starting structure too where the guess goes far. A few collinear magnetic orders are tried wherever a moment survives, and the relaxation keeps the starting symmetry unless such an order lowers it. All this is at 0 K, for perfectly ordered crystals, without zero-point energy, spin–orbit coupling, a Hubbard U or long-range dispersion forces. VASP gives the energies, forces and stresses, and our own optimiser moves the atoms and the cell, with the stress corrected for the finite cutoff."}, "structure": {"cell": {"a": 7.609, "b": 14.791, "c": 10.283}, "sites": [["Ba", "4c", 0.2107, 0.25, 0.0213], ["Ba", "8d", 0.0272, 0.6102, 0.2518], ["Ba", "8d", 0.2431, 0.119, 0.3738], ["B", "4c", 0.2192, 0.25, 0.6144], ["B", "8d", 0.198, 0.0407, 0.0597], ["O", "4c", 0.0648, 0.25, 0.5452], ["O", "4c", 0.2171, 0.25, 0.7492], ["O", "4c", 0.3785, 0.25, 0.5511], ["O", "8d", 0.0887, 0.0886, 0.1419], ["O", "8d", 0.219, 0.0362, 0.6048], ["O", "8d", 0.2246, 0.0689, 0.9329], ["F", "4c", 0.3944, 0.25, 0.2364]], "relaxed_in": "SCAN", "starting_structure": "a measured one from the Crystallography Open Database", "before_relaxation": {"space_group": "Pnma", "cell": {"a": 7.608, "b": 14.83, "c": 10.287}, "sites": [["Ba", "4c", 0.2123, 0.25, 0.0207], ["Ba", "8d", 0.0262, 0.6101, 0.2517], ["Ba", "8d", 0.2441, 0.1195, 0.3737], ["B", "4c", 0.2194, 0.25, 0.6147], ["B", "8d", 0.1996, 0.0407, 0.0597], ["O", "4c", 0.0654, 0.25, 0.5461], ["O", "4c", 0.2187, 0.25, 0.7494], ["O", "4c", 0.3794, 0.25, 0.5507], ["O", "8d", 0.0919, 0.0884, 0.1428], ["O", "8d", 0.2193, 0.0373, 0.6052], ["O", "8d", 0.2265, 0.0685, 0.9336], ["F", "4c", 0.3984, 0.25, 0.2351]]}}, "values": {"volume_Å3_per_atom": 16.07, "density_g_per_cm3": 5.06, "formation_energy_eV_per_atom": -3.169, "band_gap_eV": 4.59, "least_direct_gap_eV": 4.59, "magnetic_order": "none"}, "measured": ["Measured at an unlisted temperature: a = 7.608 Å, b = 14.830 Å and c = 10.287 Å (Rashchenko et al., Journal of Applied Crystallography, 2013; COD 2300387). The relaxed volume is 0.3% smaller. In the measured cell, the relaxed fractional coordinates put every atom within 0.04 Å of its measured place."], "notes_on_the_results": {"notes": ["Relaxed Ba₅(BO₃)₃F: space group Pnma, 72 atoms in the primitive cell, 16.07 Å³ per atom, 5.06 g/cm³", "Neighbours: Ba1 has 1 F at 2.62 Å and 7 O at 2.64 to 2.85 Å [1 more F at 3.46 Å]. Ba2 has 9 O at 2.62 to 3.18 Å. Ba3 has 2 F at 2.66 and 3.48 Å and 6 O at 2.67 to 2.95 Å [1 more O at 3.61 Å]. B1 and B2 have 3 O at 1.37 to 1.39 Å. O1, O2 and O3 have 1 B at 1.37 to 1.39 Å and 5 Ba at 2.64 to 3.02 Å. O4 and O6 have 1 B at 1.38 Å and 4 Ba at 2.67 to 3.18 Å. O5 has 1 B at 1.38 Å and 3 Ba (1 at 2.62, 1 at 2.68 and 1 at 2.69 Å). F has 6 Ba (3 at 2.62 to 2.66 and 3 at 3.46 to 3.48 Å). The shortest Ba–B distance is 3.07 Å and Ba–Ba 3.80 Å.", "Formation energy: −3.169 eV per atom, from bcc Ba (space group Im-3m), α-rhombohedral B (space group R-3m), O₂ molecules and F₂ molecules.", "Magnetism: no moments survive from a start with parallel spins.", "Band gap (SCAN): 4.59 eV, direct, at Γ."]}, "run_times": {"this_calculation": ["The learned potential PET-MAD, first guess at the structure, which DFT may not use (72 atoms): 19 s on 4 vCPUs (AMD EPYC).", "VASP, SCAN single point, 2 runs (72 atoms): 24 min (4 k-points, spin-polarised, light settings) and 30 min (16 k-points) on 16 vCPUs (Intel Xeon).", "The learned potential PET-OMat, finite-difference Hessian to precondition DFT's relaxation (72 atoms): 19 s on 4 vCPUs (AMD EPYC).", "VASP, SCAN relaxation (72 atoms, 4 k-points, 9 steps): 79 min on 16 vCPUs (Intel Xeon).", "VASP, SCAN single point with band energies (72 atoms, 12 k-points, bands at 32 k-points): 80 min on 16 vCPUs (AMD EPYC).", "Together these used 57 vCPU-hours."]}}